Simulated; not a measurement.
{"material": "ScSi on ZnS(110)", "family": "semiconductors under one contact", "design": {"semiconductor": "ZnS", "face": "(110)", "contact": "ScSi"}, "name": "ScSi on ZnS(110)", "semiconductor": "ZnS", "semiconductor_face": "(110)", "contact": "ScSi", "contact_structure": "CrB type", "contact_space_group": "Cmcm", "spin": "none, so any magnetic order is left out", "terminating_element": null, "segregated_element": null, "method": "Periodic cells of alternating semiconductor and contact, each with two interfaces and its own orientation of the contact, which takes the strain. The learned potential PET-MAD chose each cell's endings and arrangement. Our DFT code then relaxed all but the semiconductor's middle in r²SCAN (PAW, 480 eV). A barrier joins r²SCAN's Fermi level to the bulk's HSE06 band edges through the electrostatic potential in that middle, with spin–orbit coupling in the valence edge. It and the interface energy are means of the cell's two interfaces. The interface energy is against the bulk semiconductor and the strained contact, whose strain energy is the learned potential's, at the chemical potentials given, which are in the middle of any range that is left free, and against the pure element for any added atoms. That with no reservoir has each cell at the potentials that favour it least, of those that the two crystals allow. A relaxation has settled once its forces are under 0.12 eV/Å and the next step promises under 0.03 eV, or once they are under 0.35 eV/Å and two steps have gained under 0.03 eV.", "check_against_measurements": {"summary": "The calculated electron barriers were compared with 84 published values, for cleanly laid metals and a few silicides on 16 semiconductors, and their difference between two semiconductors under one contact was 0.42 eV off (root mean square), or 0.38 eV without two partly finished cases. Diamond, SiC, GaN and ZnO were then set aside, as their barriers had been 0.6 to 1.2 eV off in separate checks of changing the contact, and on the other eleven it was 0.30 eV off, against 0.58 eV for predicting none, with barriers that were 0.16 eV too low on average, and nearly 0.4 eV on ZnS, ZnTe and CdTe. The difference between two contacts on one III–V crystal was worse than predicting none, and so was that between two nitrides or other such compounds on Si or Ge. On Ge, counting a later comparison, six of the seven contacts that were calculated under 0.35 eV measure 0.49 to 0.60. The ordered alloys, InAs, GaSb, AlSb, AlP, BP, BAs, BeTe, CdSe, the polar faces of CdS, compound contacts on any of these but Si and Ge, hole barriers, interface energies and the effect of changing the face are unchecked.", "properties": {"electron barrier": {"bar": "missed, with an error in a change of 0.42 eV, against a bar of 0.40 and 1.50 for predicting no change, once two partly finished cases are counted", "least_change_taken_as_resolved": "0.45 eV"}}, "failed": {"a barrier's change between two contacts on one III–V crystal": "an error in a change of 0.22 eV, against a bar of 0.40 and 0.17 for predicting no change", "a barrier's change between two nitrides or other such compounds on Si or Ge": "an error in a change of 0.36 eV, against a bar of 0.40 and 0.26 for predicting no change"}}, "notes": ["every interface is clean and at 0 K; the search lets the outer 3 to 4 Å of each crystal mix, which for a reactive metal can take up most or all of the contact, as that may be only 11 Å thick", "the search is short and can miss the lowest arrangement, and the barriers have no image lowering or band bending", "the k-mesh is shifted to leave out the zone's centre, so states at a band's very edge aren't sampled; a negative barrier means that the Fermi level lies in the band, and its size is rough", "VASP supplied the band edges' small steps from the k-mesh to the true extrema, and the spin–orbit shift"], "caution": "Some of these results are doubtful; see the notes after them.", "electron_barrier_eV": 0.79, "hole_barrier_eV": 2.57, "hse06_band_gap_eV": 3.36, "interface_energy_J_per_m2": -1.14, "interface_energy_with_no_reservoir_J_per_m2": 0.4, "values_are": "means over the cells", "cells_without_a_result": 0, "barrier_standard_error_eV": 0.1, "barrier_standard_error_is": "from the 0.14 eV by which such a contact's cells usually scatter", "chemical_potentials_against_the_elements_eV": {"Zn": -0.98, "S": -0.98, "Sc": -0.89, "Si": -0.89}, "cells": [{"contact_face": "(110)", "contact_strains_percent": [4.0, 1.0], "area_angstrom2": 41.1, "formula": "S28Sc16Si12Zn24", "electron_barrier_eV": 0.71, "hole_barrier_eV": 2.65, "interface_energy_J_per_m2": -1.33, "k_mesh": [4, 4, 1], "largest_force_eV_per_angstrom": 0.087, "relaxation_settled": true, "thickest_mixed_layer_angstrom": 0.0, "contact_atoms": 28, "contact_atoms_over_3.6_angstrom_from_the_semiconductors": 16, "structure_from_the_learned_potential": {"lattice_angstrom": [[3.81, 5.388, 0.0], [-3.81, 5.388, 0.0], [0.001, 4.371, 37.647]], "species": ["Si", "Si", "Si", "Si", "Sc", "Sc", "Sc", "Sc", "S", "S", "S", "S", "Zn", "Zn", "Zn", "Zn", "S", "S", "S", "S", "Zn", "Zn", "S", "S", "Zn", "Zn", "S", "S", "Zn", "Zn", "S", "S", "Zn", "Zn", "S", "S", "Zn", "Zn", "S", "S", "Zn", "Zn", "S", "S", "Zn", "Zn", "S", "S", "Zn", "Zn", "S", "S", "Zn", "Zn", "Zn", "Zn", "S", "S", "S", "S", "Sc", "Sc", "Sc", "Sc", "Si", "Si", "Si", "Si", "Sc", "Sc", "Sc", "Sc", "Si", "Si", "Si", "Si", "Sc", "Sc", "Sc", "Sc"], "cartesian_positions_angstrom": [[-0.004, 8.318, -14.607], [-0.004, 2.93, -14.607], [1.903, 6.903, -13.896], [-1.907, 6.903, -13.896], [-1.909, 4.299, -13.111], [1.901, 4.299, -13.111], [-0.005, 1.624, -11.878], [-0.005, 7.012, -11.878], [-0.003, 4.266, -11.394], [-0.003, 9.654, -11.394], [1.906, 6.823, -9.712], [-1.904, 6.823, -9.712], [0.003, 10.782, -9.366], [0.004, 5.394, -9.366], [-1.904, 8.072, -7.708], [1.906, 8.072, -7.708], [0.002, 4.03, -7.572], [0.002, 9.418, -7.572], [-1.904, 6.754, -5.77], [1.906, 6.754, -5.77], [-3.808, 5.407, -5.673], [0.002, 5.407, -5.673], [0.0, 9.429, -3.81], [0.0, 4.041, -3.81], [1.905, 2.694, -3.81], [1.905, 8.082, -3.81], [-1.905, 6.735, -1.905], [1.905, 6.735, -1.905], [0.0, 0.0, -1.905], [0.0, 5.388, -1.905], [0.0, 9.429, 0.0], [0.0, 4.041, 0.0], [-1.905, 8.082, 0.0], [-1.905, 2.694, 0.0], [-1.905, 6.735, 1.905], [1.905, 6.735, 1.905], [-3.81, 5.388, 1.905], [0.0, 5.388, 1.905], [0.0, 9.429, 3.81], [0.0, 4.041, 3.81], [1.905, 2.694, 3.81], [-1.905, 2.694, 3.81], [-1.905, 6.722, 5.707], [1.904, 6.721, 5.707], [-3.81, 5.372, 5.719], [-0.0, 5.372, 5.72], [0.001, 9.434, 7.67], [0.001, 4.045, 7.672], [-1.904, 8.089, 7.574], [1.906, 8.089, 7.574], [-1.906, 6.708, 9.47], [1.905, 6.708, 9.47], [-0.0, 10.748, 9.609], [0.0, 5.361, 9.609], [-1.9, 8.074, 11.261], [1.91, 8.074, 11.261], [0.001, 4.114, 11.612], [0.001, 9.502, 11.612], [1.9, 6.928, 13.288], [-1.91, 6.928, 13.288], [1.9, 4.297, 13.782], [-1.91, 4.297, 13.782], [-0.005, 1.63, 15.009], [-0.005, 7.018, 15.009], [-0.004, 9.805, 15.794], [-0.004, 4.417, 15.794], [-1.909, 3.005, 16.504], [1.901, 3.005, 16.504], [-1.909, 5.757, 17.447], [1.9, 5.757, 17.447], [-0.005, 8.5, 18.502], [-0.005, 3.112, 18.502], [-0.005, 5.876, 19.471], [-0.005, 0.488, 19.471], [1.902, 4.428, 20.072], [-1.908, 4.428, 20.072], [-1.909, 7.192, 21.043], [1.901, 7.192, 21.043], [-0.004, 9.937, 22.096], [-0.004, 4.549, 22.096]]}, "structure_relaxed_in_r2scan": {"lattice_angstrom": [[3.81, 5.388, 0.0], [-3.81, 5.388, 0.0], [0.0, 4.451, 37.684]], "species": ["Si", "Si", "Si", "Si", "Sc", "Sc", "Sc", "Sc", "S", "S", "S", "S", "Zn", "Zn", "Zn", "Zn", "S", "S", "S", "S", "Zn", "Zn", "S", "S", "Zn", "Zn", "S", "S", "Zn", "Zn", "S", "S", "Zn", "Zn", "S", "S", "Zn", "Zn", "S", "S", "Zn", "Zn", "S", "S", "Zn", "Zn", "S", "S", "Zn", "Zn", "S", "S", "Zn", "Zn", "Zn", "Zn", "S", "S", "S", "S", "Sc", "Sc", "Sc", "Sc", "Si", "Si", "Si", "Si", "Sc", "Sc", "Sc", "Sc", "Si", "Si", "Si", "Si", "Sc", "Sc", "Sc", "Sc"], "cartesian_positions_angstrom": [[-0.002, 8.328, -14.581], [-0.002, 2.94, -14.581], [1.902, 6.89, -13.91], [-1.908, 6.89, -13.91], [-1.907, 4.281, -13.091], [1.903, 4.281, -13.091], [-0.002, 1.648, -11.919], [-0.002, 7.036, -11.919], [-0.002, 4.268, -11.376], [-0.002, 9.656, -11.376], [1.904, 6.813, -9.663], [-1.906, 6.813, -9.663], [-0.001, 10.78, -9.366], [-0.001, 5.392, -9.366], [-1.906, 8.072, -7.713], [1.904, 8.072, -7.713], [-0.001, 4.03, -7.554], [-0.001, 9.418, -7.554], [-1.905, 6.759, -5.74], [1.905, 6.759, -5.74], [-3.81, 5.415, -5.686], [0.0, 5.415, -5.686], [0.0, 9.429, -3.81], [0.0, 4.041, -3.81], [1.905, 2.694, -3.81], [1.905, 8.082, -3.81], [-1.905, 6.735, -1.905], [1.905, 6.735, -1.905], [0.0, 0.0, -1.905], [0.0, 5.388, -1.905], [0.0, 9.429, 0.0], [0.0, 4.041, 0.0], [-1.905, 8.082, 0.0], [-1.905, 2.694, 0.0], [-1.905, 6.735, 1.905], [1.905, 6.735, 1.905], [-3.81, 5.388, 1.905], [0.0, 5.388, 1.905], [0.0, 9.429, 3.81], [0.0, 4.041, 3.81], [1.905, 2.694, 3.81], [-1.905, 2.694, 3.81], [-1.904, 6.726, 5.699], [1.905, 6.726, 5.699], [-3.81, 5.376, 5.733], [0.0, 5.375, 5.733], [0.0, 9.43, 7.649], [0.0, 4.042, 7.65], [-1.904, 8.086, 7.583], [1.906, 8.086, 7.583], [-1.905, 6.698, 9.45], [1.906, 6.698, 9.45], [0.0, 10.742, 9.622], [0.0, 5.354, 9.622], [-1.905, 8.05, 11.267], [1.905, 8.05, 11.267], [-0.001, 4.085, 11.565], [-0.001, 9.474, 11.565], [1.904, 6.902, 13.265], [-1.906, 6.902, 13.265], [1.904, 4.262, 13.806], [-1.906, 4.262, 13.806], [-0.002, 1.635, 14.982], [-0.002, 7.023, 14.982], [-0.002, 9.794, 15.802], [-0.002, 4.406, 15.802], [-1.907, 2.974, 16.475], [1.903, 2.974, 16.475], [-1.907, 5.713, 17.442], [1.903, 5.713, 17.442], [-0.002, 8.54, 18.491], [-0.002, 3.152, 18.491], [-0.002, 5.908, 19.48], [-0.002, 0.519, 19.48], [1.902, 4.442, 20.089], [-1.908, 4.442, 20.089], [-1.907, 7.199, 21.083], [1.903, 7.199, 21.083], [-0.002, 10.035, 22.122], [-0.002, 4.647, 22.122]]}}, {"contact_face": "(010)", "contact_strains_percent": [-1.9, -4.5], "area_angstrom2": 82.1, "formula": "S53Sc36Si24Zn47", "electron_barrier_eV": 0.87, "hole_barrier_eV": 2.49, "interface_energy_J_per_m2": -0.95, "k_mesh": [4, 4, 1], "largest_force_eV_per_angstrom": 0.075, "relaxation_settled": true, "thickest_mixed_layer_angstrom": 0.0, "contact_atoms": 60, "contact_atoms_over_3.6_angstrom_from_the_semiconductors": 36, "structure_from_the_learned_potential": {"lattice_angstrom": [[7.62, 0.0, 0.0], [0.0, 10.776, 0.0], [-1.898, 0.007, 36.707]], "species": ["Si", "Si", "Si", "Si", "Si", "Si", "Sc", "Sc", "Sc", "Sc", "Sc", "Sc", "Sc", "Sc", "Sc", "Sc", "S", "Sc", "Sc", "S", "S", "S", "S", "Zn", "Zn", "S", "S", "S", "S", "Zn", "Zn", "Zn", "Zn", "Zn", "Zn", "Zn", "S", "S", "S", "S", "S", "S", "S", "S", "Zn", "Zn", "Zn", "Zn", "S", "S", "S", "S", "Zn", "Zn", "Zn", "Zn", "S", "S", "S", "S", "Zn", "Zn", "Zn", "Zn", "S", "S", "S", "S", "Zn", "Zn", "Zn", "Zn", "S", "S", "S", "S", "Zn", "Zn", "Zn", "Zn", "S", "S", "S", "S", "Zn", "Zn", "Zn", "Zn", "S", "S", "S", "S", "Zn", "Zn", "Zn", "Zn", "S", "S", "S", "S", "Zn", "Zn", "Zn", "Zn", "Zn", "Zn", "Zn", "S", "S", "Zn", "S", "S", "Zn", "S", "S", "Zn", "S", "S", "Sc", "Sc", "Sc", "Sc", "Sc", "Sc", "Sc", "Sc", "Sc", "Sc", "Sc", "Sc", "Si", "Si", "Si", "Si", "Si", "Si", "Si", "Si", "Si", "Si", "Si", "Si", "Sc", "Sc", "Sc", "Sc", "Sc", "Sc", "Sc", "Sc", "Sc", "Sc", "Sc", "Sc", "Si", "Si", "Si", "Si", "Si", "Si"], "cartesian_positions_angstrom": [[5.72, 9.9, -15.103], [1.902, 9.9, -15.103], [5.714, 2.731, -15.021], [1.907, 2.731, -15.023], [5.718, 6.319, -14.986], [1.904, 6.318, -14.987], [7.622, 0.918, -14.623], [3.812, 0.925, -14.587], [3.812, 8.118, -14.485], [3.812, 4.518, -14.387], [7.621, 4.528, -14.372], [7.623, 8.101, -14.339], [5.7, 9.978, -12.365], [1.919, 9.98, -12.366], [1.956, 6.346, -12.208], [5.666, 6.349, -12.208], [7.62, 0.958, -12.206], [1.897, 2.634, -12.138], [5.727, 2.634, -12.136], [3.811, 0.891, -12.095], [3.81, 8.216, -11.943], [3.81, 4.467, -11.73], [7.62, 4.47, -11.721], [7.622, 8.364, -11.24], [0.003, 10.487, -9.738], [1.802, 1.455, -9.582], [5.82, 1.455, -9.58], [5.791, 6.74, -9.575], [1.828, 6.74, -9.575], [3.809, 5.506, -9.407], [7.619, 5.362, -9.346], [3.811, 0.449, -9.236], [1.888, 2.668, -7.621], [5.73, 2.668, -7.62], [1.89, 8.123, -7.638], [5.734, 8.124, -7.638], [3.811, 9.462, -7.714], [3.809, 4.029, -7.653], [7.622, 9.458, -7.598], [7.619, 4.007, -7.545], [5.701, 6.755, -5.748], [5.704, 1.338, -5.715], [1.921, 6.754, -5.747], [1.918, 1.338, -5.715], [0.001, 0.009, -5.693], [0.001, 5.425, -5.684], [3.811, -0.028, -5.718], [3.811, 5.379, -5.721], [0.0, 9.429, -3.81], [0.0, 4.041, -3.81], [3.81, 9.429, -3.81], [3.81, 4.041, -3.81], [1.905, 2.694, -3.81], [1.905, 8.082, -3.81], [5.715, 2.694, -3.81], [5.715, 8.082, -3.81], [1.905, 1.347, -1.905], [1.905, 6.735, -1.905], [5.715, 1.347, -1.905], [5.715, 6.735, -1.905], [3.81, 5.388, -1.905], [3.81, 0.0, -1.905], [7.62, 5.388, -1.905], [7.62, 0.0, -1.905], [3.81, 4.041, 0.0], [3.81, 9.429, 0.0], [0.0, 4.041, 0.0], [0.0, 9.429, 0.0], [5.715, 8.082, 0.0], [5.715, 2.694, 0.0], [1.905, 8.082, 0.0], [1.905, 2.694, 0.0], [5.715, 6.735, 1.905], [5.715, 1.347, 1.905], [1.905, 6.735, 1.905], [1.905, 1.347, 1.905], [0.0, 0.0, 1.905], [0.0, 5.388, 1.905], [3.81, 0.0, 1.905], [3.81, 5.388, 1.905], [0.0, 9.429, 3.81], [0.0, 4.041, 3.81], [3.81, 9.429, 3.81], [3.81, 4.041, 3.81], [1.905, 2.694, 3.81], [1.905, 8.082, 3.81], [5.715, 2.694, 3.81], [5.715, 8.082, 3.81], [1.927, 1.369, 5.742], [1.914, 6.717, 5.716], [5.693, 1.368, 5.742], [5.706, 6.716, 5.714], [3.81, 5.355, 5.723], [3.81, -0.016, 5.717], [0.001, 5.395, 5.692], [0.001, 0.047, 5.676], [7.621, 9.407, 7.533], [7.621, 4.023, 7.596], [3.809, 9.371, 7.623], [3.811, 4.105, 7.738], [5.748, 8.062, 7.603], [1.871, 8.059, 7.61], [5.7, 2.711, 7.652], [1.923, 2.712, 7.654], [3.81, 5.866, 9.294], [0.007, 10.78, 9.332], [3.815, 10.843, 9.371], [5.754, 1.308, 9.541], [1.876, 1.312, 9.544], [7.605, 5.061, 9.628], [5.85, 6.881, 9.6], [1.77, 6.877, 9.609], [0.012, 3.178, 11.536], [0.011, 9.855, 11.704], [3.824, 9.882, 11.755], [0.018, 5.999, 11.873], [3.823, 2.705, 11.962], [3.822, 6.331, 12.072], [1.938, 8.076, 12.157], [5.709, 8.072, 12.154], [5.726, 0.969, 12.169], [1.918, 0.967, 12.175], [5.488, 4.506, 12.413], [2.16, 4.504, 12.415], [0.012, 2.763, 14.339], [0.012, 9.921, 14.361], [3.822, 9.922, 14.39], [0.012, 6.305, 14.456], [3.823, 2.723, 14.529], [3.823, 6.325, 14.584], [1.909, 8.126, 14.998], [5.734, 8.125, 14.999], [1.901, 0.941, 14.985], [5.743, 0.942, 14.984], [5.721, 4.524, 15.12], [1.924, 4.524, 15.12], [1.904, 2.714, 16.642], [5.738, 2.714, 16.642], [1.907, 6.339, 16.67], [5.734, 6.338, 16.672], [1.911, 9.917, 16.57], [5.73, 9.919, 16.57], [0.012, 4.522, 17.322], [3.821, 4.52, 17.355], [0.01, 8.135, 17.282], [3.823, 8.14, 17.291], [0.012, 0.922, 17.25], [3.821, 0.92, 17.256], [1.914, 2.753, 19.413], [5.727, 2.751, 19.413], [1.915, 6.315, 19.439], [5.726, 6.313, 19.451], [1.916, 9.898, 19.359], [5.725, 9.901, 19.365], [0.01, 4.537, 20.126], [3.82, 4.537, 20.13], [-0.001, 8.1, 20.075], [3.832, 8.1, 20.076], [0.015, 0.94, 20.008], [3.815, 0.942, 20.008]]}, "structure_relaxed_in_r2scan": {"lattice_angstrom": [[7.62, 0.0, 0.0], [0.0, 10.776, 0.0], [-1.894, -0.013, 36.706]], "species": ["Si", "Si", "Si", "Si", "Si", "Si", "Sc", "Sc", "Sc", "Sc", "Sc", "Sc", "Sc", "Sc", "Sc", "Sc", "S", "Sc", "Sc", "S", "S", "S", "S", "Zn", "Zn", "S", "S", "S", "S", "Zn", "Zn", "Zn", "Zn", "Zn", "Zn", "Zn", "S", "S", "S", "S", "S", "S", "S", "S", "Zn", "Zn", "Zn", "Zn", "S", "S", "S", "S", "Zn", "Zn", "Zn", "Zn", "S", "S", "S", "S", "Zn", "Zn", "Zn", "Zn", "S", "S", "S", "S", "Zn", "Zn", "Zn", "Zn", "S", "S", "S", "S", "Zn", "Zn", "Zn", "Zn", "S", "S", "S", "S", "Zn", "Zn", "Zn", "Zn", "S", "S", "S", "S", "Zn", "Zn", "Zn", "Zn", "S", "S", "S", "S", "Zn", "Zn", "Zn", "Zn", "Zn", "Zn", "Zn", "S", "S", "Zn", "S", "S", "Zn", "S", "S", "Zn", "S", "S", "Sc", "Sc", "Sc", "Sc", "Sc", "Sc", "Sc", "Sc", "Sc", "Sc", "Sc", "Sc", "Si", "Si", "Si", "Si", "Si", "Si", "Si", "Si", "Si", "Si", "Si", "Si", "Sc", "Sc", "Sc", "Sc", "Sc", "Sc", "Sc", "Sc", "Sc", "Sc", "Sc", "Sc", "Si", "Si", "Si", "Si", "Si", "Si"], "cartesian_positions_angstrom": [[5.723, 9.927, -15.098], [1.901, 9.926, -15.099], [5.722, 2.756, -15.006], [1.902, 2.756, -15.009], [5.722, 6.341, -14.974], [1.902, 6.341, -14.974], [7.622, 0.933, -14.629], [3.811, 0.956, -14.61], [3.811, 8.143, -14.495], [3.811, 4.541, -14.412], [7.622, 4.564, -14.386], [7.622, 8.136, -14.331], [5.682, 10.021, -12.325], [1.942, 10.023, -12.327], [1.992, 6.367, -12.193], [5.631, 6.37, -12.192], [7.622, 0.986, -12.199], [1.882, 2.664, -12.194], [5.741, 2.665, -12.196], [3.811, 0.94, -12.111], [3.81, 8.23, -11.941], [3.811, 4.487, -11.729], [7.621, 4.495, -11.706], [7.621, 8.326, -11.335], [0.0, 10.466, -9.762], [1.808, 1.408, -9.56], [5.814, 1.408, -9.559], [5.767, 6.715, -9.528], [1.851, 6.715, -9.53], [3.809, 5.466, -9.418], [7.619, 5.356, -9.384], [3.81, 0.43, -9.207], [1.879, 2.647, -7.625], [5.74, 2.647, -7.625], [1.886, 8.114, -7.637], [5.736, 8.114, -7.637], [3.811, 9.446, -7.682], [3.809, 3.997, -7.638], [7.621, 9.438, -7.598], [7.619, 4.003, -7.554], [5.7, 6.744, -5.731], [5.706, 1.332, -5.7], [1.92, 6.744, -5.731], [1.914, 1.332, -5.7], [0.0, 0.004, -5.712], [0.0, 5.42, -5.698], [3.81, -0.026, -5.722], [3.81, 5.37, -5.734], [0.0, 9.429, -3.81], [0.0, 4.041, -3.81], [3.81, 9.429, -3.81], [3.81, 4.041, -3.81], [1.905, 2.694, -3.81], [1.905, 8.082, -3.81], [5.715, 2.694, -3.81], [5.715, 8.082, -3.81], [1.905, 1.347, -1.905], [1.905, 6.735, -1.905], [5.715, 1.347, -1.905], [5.715, 6.735, -1.905], [3.81, 5.388, -1.905], [3.81, 0.0, -1.905], [7.62, 5.388, -1.905], [7.62, 0.0, -1.905], [3.81, 4.041, 0.0], [3.81, 9.429, 0.0], [0.0, 4.041, 0.0], [0.0, 9.429, 0.0], [5.715, 8.082, 0.0], [5.715, 2.694, 0.0], [1.905, 8.082, 0.0], [1.905, 2.694, 0.0], [5.715, 6.735, 1.905], [5.715, 1.347, 1.905], [1.905, 6.735, 1.905], [1.905, 1.347, 1.905], [0.0, 0.0, 1.905], [0.0, 5.388, 1.905], [3.81, 0.0, 1.905], [3.81, 5.388, 1.905], [0.0, 9.429, 3.81], [0.0, 4.041, 3.81], [3.81, 9.429, 3.81], [3.81, 4.041, 3.81], [1.905, 2.694, 3.81], [1.905, 8.082, 3.81], [5.715, 2.694, 3.81], [5.715, 8.082, 3.81], [1.924, 1.375, 5.733], [1.912, 6.715, 5.704], [5.697, 1.374, 5.732], [5.71, 6.715, 5.703], [3.811, 5.359, 5.733], [3.81, -0.003, 5.72], [0.001, 5.391, 5.713], [0.001, 0.051, 5.688], [7.623, 9.416, 7.533], [7.622, 4.03, 7.608], [3.811, 9.368, 7.588], [3.813, 4.103, 7.73], [5.754, 8.06, 7.606], [1.87, 8.056, 7.61], [5.708, 2.72, 7.66], [1.918, 2.722, 7.661], [3.812, 5.87, 9.296], [0.006, 10.766, 9.375], [3.816, 10.823, 9.36], [5.741, 1.284, 9.5], [1.891, 1.287, 9.502], [7.612, 5.078, 9.684], [5.838, 6.874, 9.576], [1.786, 6.871, 9.582], [0.013, 3.114, 11.54], [0.012, 9.844, 11.683], [3.822, 9.887, 11.769], [0.015, 6.043, 11.951], [3.823, 2.726, 11.957], [3.823, 6.314, 12.082], [1.96, 8.078, 12.145], [5.684, 8.078, 12.145], [5.701, 0.972, 12.172], [1.941, 0.972, 12.17], [5.514, 4.498, 12.4], [2.134, 4.497, 12.407], [0.014, 2.767, 14.322], [0.013, 9.923, 14.363], [3.822, 9.918, 14.428], [0.013, 6.307, 14.485], [3.823, 2.725, 14.546], [3.822, 6.323, 14.603], [1.904, 8.13, 14.998], [5.74, 8.131, 15.0], [1.892, 0.938, 14.976], [5.753, 0.936, 14.974], [5.732, 4.524, 15.135], [1.913, 4.524, 15.138], [1.912, 2.709, 16.659], [5.735, 2.71, 16.658], [1.913, 6.344, 16.694], [5.733, 6.342, 16.693], [1.913, 9.92, 16.582], [5.733, 9.924, 16.586], [0.012, 4.519, 17.32], [3.824, 4.519, 17.331], [0.009, 8.146, 17.266], [3.826, 8.153, 17.268], [0.015, 0.923, 17.221], [3.821, 0.917, 17.228], [1.917, 2.761, 19.44], [5.729, 2.759, 19.439], [1.916, 6.32, 19.477], [5.73, 6.316, 19.472], [1.917, 9.902, 19.385], [5.729, 9.906, 19.388], [0.01, 4.54, 20.116], [3.825, 4.54, 20.122], [0.004, 8.104, 20.061], [3.832, 8.103, 20.064], [0.018, 0.948, 19.986], [3.817, 0.95, 19.991]]}}], "notes_on_the_results": {"notes": ["in cells 1 and 2 the two interfaces together are rich in the semiconductor's anions, as the search could choose among a face's endings and add atoms; a real contact with fewer to draw on could have another barrier", "a negative interface energy may mean that the two crystals gain by reacting, or may come from where a free chemical potential was put in its range. The barrier is that of the arrangements found, and another search could give a different one", "the search could add or remove atoms at the chemical potentials given, as if from a reservoir, and the interface energy includes what that gained; had the two crystals been their only source, with pure elements left over, the same cells would give 0.40 J/m², or less if those elements reacted in turn", "the calculated gap is 0.2 to 0.4 eV narrower than the measured one"]}, "run_times": ["structure search with the learned potential PET-MAD, 6 runs (80 to 165 atoms): 481 to 818 s each on 16 vCPUs (AMD EPYC, Intel Xeon).", "r²SCAN relaxation in our DFT code, 2 runs (80 to 160 atoms): 43 to 137 s each on 16 vCPUs (AMD EPYC).", "r²SCAN single point in our DFT code (80 atoms): 103 s on 16 vCPUs (AMD EPYC).", "r²SCAN single point in our DFT code (160 atoms): 222 s on 16 vCPUs (AMD EPYC)."]}